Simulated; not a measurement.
{"formula": "CoSnO3", "space_group": "R3c", "property": "effective masses", "method": {"name": "r²SCAN+U without spin–orbit coupling or phonons, as the bare bands' conductivity masses, averaged over each edge's carriers at 300 K", "program": "The DFT code and BoltzTraP2 26.3.1"}, "notes": ["A carrier's mass is the harmonic mean over directions.", "The distance to the next band is the least at one k-point, among the states within 0.1 eV of the edge.", "Spin–orbit coupling on its heavy atoms can change the masses markedly.", "The moments are held in their order, which a real crystal may have lost at 300 K. Another order, even of nearly the same energy, can halve or double a heavy mass.", "These masses can depend strongly on the U, and with the same U two codes differed by a quarter in one of our tests. Real carriers in such a crystal may hop as small polarons, which are left out.", "Coordinates of k are in the reciprocal axes of the conventional cell.", "The remaining notes are on the crystal's structure and ground state.", "In our tests on oxides, the gap in r²SCAN with a U missed measured ones by 0.5 eV on average, and was about as often too wide as too narrow.", "r²SCAN+U can choose the wrong magnetic order, or give one to a crystal that really has none."], "caution": "Some of these results are doubtful; see the notes after them.", "structure": {"cell": {"a": 5.285, "c": 13.996}, "sites": [["Co", "6a", 0, 0, 0], ["Sn", "6a", 0, 0, 0.2128], ["O", "18b", 0.0382, 0.3601, 0.2796]], "relaxed_in": "r²SCAN+U (U = 2.3 eV on Co)", "starting_structure": "a calculated one from the Alexandria database"}, "values": {"electron_mass_mₑ": 0.29, "electron_masses_by_direction_mₑ": {"in the ab plane": 0.29, "along c": 0.3}, "electron_density_of_states_mass_mₑ": 0.29, "effective_density_of_conduction_states_at_300_K_per_cm3": 3.8e+18, "conduction_bottom_at": "Γ", "distance_to_the_next_conduction_band_of_its_spin_eV": 1.83, "hole_mass_mₑ": 4.7, "hole_masses_by_direction_mₑ": {"in the ab plane": 4.8, "along c": 4.7}, "hole_density_of_states_mass_mₑ": 7.1, "effective_density_of_valence_states_at_300_K_per_cm3": 4.7e+20, "valence_top_at": "near k = (0, 0, 0.66)", "distance_to_the_next_valence_band_of_its_spin_eV": 0.0}, "ground_state": {"method": "r²SCAN+U", "program": "dft", "energy_above_hull_meV_per_atom": 11, "magnetic_order": "antiferromagnetic"}, "notes_on_the_results": {"on_the_method": {"known_error": "We have no test on magnets or on bands as narrow as its holes', whose masses depend strongly on the functional and the U, and whose real carriers often hop as small polarons."}}, "run_times": {"this_property": ["r²SCAN+U single point with band energies, 5 runs (10 atoms, 7×7×7 k-mesh, spin-polarised): from 15 s (bands at 159 k-points) to 25 s (bands at 320 k-points) on 16 vCPUs (AMD EPYC), summing to 1.7 min.", "r²SCAN+U single point with band energies (10 atoms, 7×7×7 k-mesh, bands at 1 k-point, spin-polarised): 20 s on 4 vCPUs (AMD EPYC).", "BoltzTraP2, band interpolation and Boltzmann transport (10 atoms, 6 bands, 492 irreducible k-points): 9 s on 4 vCPUs (AMD EPYC).", "Together these used 29 vCPU-minutes."]}}